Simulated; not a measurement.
{"formula": "Bi14O20(SO4)", "space_group": "Cm", "property": "dielectric response", "method": {"name": "r²SCAN perturbation theory, at 0 K", "program": "dft", "known_error": "In our tests of r²SCAN on salts of Pb or Bi, without spin–orbit coupling, no electronic permittivity under 10 was compared with a measurement."}, "notes": ["r²SCAN can greatly overstate the polar distortion of a salt of Pb or Bi, and the frequencies and the static permittivity may then be well off.", "The indices and the reflectance, at normal incidence, hold well below the gap and above the vibrations, and the polarisability is by Clausius and Mossotti's relation. A single permittivity is a mean over directions, and the single index and the reflectance follow from the mean electronic permittivity. The principal indices are listed lowest first, and the birefringence is their spread.", "Tensors have x along a and y in the plane of a and b, and a Born tensor is that of the atom at its site's listed position, with a row for each direction of the field. An element's sites are numbered in the structure's order.", "The listed frequencies are harmonic, at Γ and transverse, with each degenerate set given once, and a negative one is imaginary. Stability away from Γ wasn't calculated.", "The remaining notes are on the crystal's structure and ground state.", "With spin–orbit coupling a gap in r²SCAN is usually too narrow, so it needn't be nearer the real one than the gap without."], "caution": "Some of these results are doubtful; see the notes after them.", "values": {"static_permittivity": null, "electronic_permittivity": 5.03, "ionic_permittivity": null, "refractive_index": 2.24, "principal_refractive_indices": [2.231, 2.235, 2.262], "birefringence": 0.031, "reflectance_below_the_gap": 0.147, "electronic_polarisability_Å3_per_formula_unit": 89.7, "static_permittivity_tensor": null, "electronic_permittivity_tensor": [[4.99, 0, 0], [0, 5.12, 0], [0, 0, 4.98]], "born_charges_e": [{"site": "Bi1", "mean": 3.78, "tensor": [[4.07, 0, -0.25], [0, 4.67, 0], [-0.38, 0, 2.61]]}, {"site": "Bi2", "mean": 4.1, "tensor": [[3.77, 0, -0.43], [0, 4.82, 0], [-0.53, 0, 3.72]]}, {"site": "Bi3", "mean": 4.14, "tensor": [[3.92, 0, 0.45], [0, 4.65, 0], [0.17, 0, 3.85]]}, {"site": "Bi4", "mean": 3.79, "tensor": [[2.58, 0, 0.45], [0, 4.79, 0], [0.34, 0, 3.99]]}, {"site": "Bi5", "mean": 4.39, "tensor": [[4.37, -0.13, 0.27], [-0.1, 4.41, 0.12], [-0.28, 0.09, 4.38]]}, {"site": "Bi6", "mean": 3.97, "tensor": [[3.71, -0.66, 0.5], [-0.4, 4.06, 1.19], [0.57, 0.93, 4.15]]}, {"site": "Bi7", "mean": 3.92, "tensor": [[4.01, 0.95, -0.6], [1.17, 4.07, 0.39], [-0.52, 0.55, 3.69]]}, {"site": "Bi8", "mean": 4.06, "tensor": [[4.38, 0.97, -0.44], [1.19, 3.8, 0.28], [-0.35, 0.6, 4.02]]}, {"site": "Bi9", "mean": 3.96, "tensor": [[3.98, -0.56, 0.4], [-0.34, 3.68, 1.22], [0.54, 1.05, 4.22]]}, {"site": "S", "mean": 4.39, "tensor": [[4.19, 0, -0.46], [0, 4.87, 0], [0.28, 0, 4.12]]}, {"site": "O1", "mean": -2.11, "tensor": [[-1.66, 0, -0.66], [0, -1.74, 0], [-0.96, 0, -2.93]]}, {"site": "O2", "mean": -2.16, "tensor": [[-2.55, 0, 1.1], [0, -1.65, 0], [0.87, 0, -2.28]]}, {"site": "O3", "mean": -2.65, "tensor": [[-4.01, -0.02, 0.45], [0.01, -2.32, 0.06], [0.05, 0.05, -1.61]]}, {"site": "O4", "mean": -2.65, "tensor": [[-1.6, 0.04, -0.07], [0.01, -2.33, 0.03], [-0.45, 0.06, -4.0]]}, {"site": "O5", "mean": -2.02, "tensor": [[-2.0, 0.93, 0.12], [1.03, -2.65, 0.09], [-0.15, 0.1, -1.41]]}, {"site": "O6", "mean": -2.61, "tensor": [[-2.53, 0.72, -0.3], [0.72, -2.66, 0.58], [-0.25, 0.35, -2.63]]}, {"site": "O7", "mean": -2.6, "tensor": [[-2.21, 0.13, -0.02], [-0.03, -3.03, 0.25], [0.37, 0.33, -2.55]]}, {"site": "O8", "mean": -2.66, "tensor": [[-2.68, -0.26, -0.35], [-0.38, -3.06, -0.04], [0.03, 0.13, -2.25]]}, {"site": "O9", "mean": -2.6, "tensor": [[-2.57, -0.46, 0.23], [-0.7, -2.65, 0.61], [0.23, 0.62, -2.57]]}, {"site": "O10", "mean": -2.61, "tensor": [[-2.55, -0.33, 0.18], [-0.61, -2.7, 0.66], [0.29, 0.67, -2.57]]}, {"site": "O11", "mean": -2.61, "tensor": [[-2.56, -0.39, -0.33], [-0.24, -3.04, -0.08], [-0.08, 0.03, -2.22]]}, {"site": "O12", "mean": -2.66, "tensor": [[-2.23, 0.04, 0.06], [-0.04, -3.09, 0.35], [0.28, 0.35, -2.65]]}, {"site": "O13", "mean": -2.62, "tensor": [[-2.65, 0.58, -0.2], [0.53, -2.7, 0.71], [-0.18, 0.5, -2.5]]}], "infrared_active_frequencies_cm-1": [-24, 27, 29, 41, 45, 48, 57, 58, 63, 64, 65, 66, 67, 68, 69, 71, 72, 73, 74, 75, 79, 79, 82, 92, 95, 97, 100, 100, 101, 103, 105, 110, 112, 113, 116, 122, 122, 123, 130, 133, 135, 135, 136, 137, 143, 152, 159, 160, 168, 170, 188, 193, 201, 201, 210, 212, 213, 214, 234, 237, 242, 245, 260, 275, 278, 278, 279, 279, 283, 294, 295, 295, 314, 316, 328, 330, 331, 334, 349, 378, 383, 406, 421, 423, 425, 430, 433, 434, 439, 451, 467, 467, 470, 490, 491, 497, 501, 506, 508, 530, 550, 579, 588, 590, 605, 608, 611, 611, 615, 629, 960, 1030, 1071, 1104], "permittivity_that_each_adds": null, "other_optical_frequencies_cm-1": [], "highest_polar_longitudinal_frequency_cm-1": 1116}, "structure": {"cell": {"a": 12.327, "b": 17.25, "c": 8.71, "beta": 134.94}, "sites": [["Bi", "2a", 0, 0, 0], ["Bi", "2a", 0.1094, 0, 0.682], ["Bi", "2a", 0.3404, 0, 0.5667], ["Bi", "2a", 0.7677, 0, 0.106], ["Bi", "4b", 0.0534, 0.1566, 0.3427], ["Bi", "4b", 0.1584, 0.3317, 0.7384], ["Bi", "4b", 0.2538, 0.169, 0.14], ["Bi", "4b", 0.3504, 0.3288, 0.5257], ["Bi", "4b", 0.4469, 0.1702, 0.9328], ["S", "2a", 0.5144, 0, 0.3302], ["O", "2a", 0.3479, 0, 0.1238], ["O", "2a", 0.5294, 0, 0.5165], ["O", "4b", 0.0499, 0.3778, 0.8315], ["O", "4b", 0.0508, 0.1225, 0.8353], ["O", "4b", 0.088, 0.4295, 0.3417], ["O", "4b", 0.1309, 0.2449, 0.1596], ["O", "4b", 0.176, 0.0773, 0.2791], ["O", "4b", 0.2311, 0.0787, 0.6422], ["O", "4b", 0.304, 0.2434, 0.6623], ["O", "4b", 0.2991, 0.2556, 0.0043], ["O", "4b", 0.3718, 0.423, 0.0338], ["O", "4b", 0.427, 0.4219, 0.3909], ["O", "4b", 0.4803, 0.256, 0.5119]], "relaxed_in": "r²SCAN", "starting_structure": "a calculated one from the Materials Project"}, "ground_state": {"method": "r²SCAN", "program": "dft", "energy_above_hull_meV_per_atom": 0, "magnetic_order": "none"}, "notes_on_the_results": {"notes": ["The static permittivity is too unsure to count as a result. A polar vibration, at 24i cm⁻¹, is too near zero to tell whether the crystal would distort, since for such a vibration a real frequency under 31 cm⁻¹ can't be told from an imaginary one. From the electrons and the real vibrations alone, the static permittivity would be 28.6 along b, and from 24.3 to 26.4 in the plane of a and c, with a mean of 26.4.", "The lowest optical vibration's kinetic energy is 92% O, and the highest one's 55% O and 45% S.", "By site, the lowest vibration's kinetic energy is 87% O5.", "The remaining notes are on the crystal's structure and ground state.", "The ground state's band edges weren't searched for again with spin–orbit coupling, so its gap with that may be too wide.", "Without spin–orbit coupling, a wide gap in r²SCAN of an oxide of Bi is typically within about 10% of the measured edge of absorption."]}, "run_times": {"this_property": ["r²SCAN DFPT Γ-point phonons, permittivity and Born charges with their ground state (39 atoms, 16 k-points, further k-points of its own for the field's response): 3.5 min on 16 vCPUs (AMD EPYC).", "r²SCAN DFPT Γ-point phonons with their ground state (39 atoms, 75 k-points): 19 s on one H100 GPU.", "Together these used 55 vCPU-minutes and 19 s of an H100."]}}